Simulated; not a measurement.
{"material": "amorphous Al₅₄Hf₃₆La₁₀ oxide", "family": "amorphous high-κ oxides", "design": {"base": "Al", "second": "La", "second_percent": 10, "third": "Hf", "third_percent": 36, "fourth": null, "fourth_percent": 0, "nitrogen": 0}, "nominal_atomic_percent": {"Al": 20.15, "Hf": 13.43, "La": 3.73, "O": 62.69}, "method": "The learned potential PET-MAD-S 1.6 cooled 6 melts of about 100 atoms (starting temperature 4200 to 4300 K) at 93 to 95 K/ps, with its pressure corrected to DFT's, to 45% of their starting temperature, and then to 300 K in a few ps. r²SCAN+rVV10 then relaxed each glass's atoms and volume at 0 K. Springs kept the hot anions from pairing. So fast a quench leaves more disorder than a real glass has, and the composition may really crystallise or unmix. VASP then calculated the cells in r²SCAN+rVV10 at one k-point, without spin. A cell counts as relaxed if no force is over 0.15 eV/Å. A learned potential proposes how the ions follow a strain or a field, and directions in which it slides are pinned. That can leave one cell's modulus a fifth too high. The moduli are Voigt's averages, an upper bound. Neighbours are counted within 1.32 times the cation's usual distance to its three nearest anions, and their means are over the cations. The mean bond length averages each kind of bond's median. The formation energy is from the elements' crystals and molecules, whose runs had their own cutoff and k-meshes, with no correction. The electrons' responses are plain r²SCAN's. The spectrum is of independent electrons on a finer mesh, with the empty bands raised by HSE06's shift. Tauc's line is fitted where α is 30,000 to 200,000 per cm, and no gap is given where it ends well below the cells' lowest transitions. The index is at 633 nm, from ε∞ in a finite field, with that spectrum's dispersion.", "check_against_measurements": {"summary": "Against measurements on dense films and bulk glasses of oxides and oxynitrides, this method's mean error, and its root-mean-square error in a change, were: density 1% low and 5% (45 cases); Young's modulus 18% low and 21% (29 cases); index 1% high and 3% (34 cases); dielectric constant κ 3% low and 37% (76 cases); Tauc gap 13% low and 23% (31 cases, and 1 with no value). Over amorphous materials of all sorts, they were 1% high and 2% for 50 bond lengths, and 1% high and 13% for 53 coordination numbers. No formation energy or thermal conductivity was compared.", "properties": {"density": {"bar": "met", "least_change_taken_as_resolved": "12%"}, "Young's modulus": {"bar": "missed, with an error in a change of 21% (23% among films), against a bar of 11% and 64% for predicting no change", "least_change_taken_as_resolved": "26%"}, "refractive index": {"bar": "missed, with an error in a change of 4.1% among films, against a bar of 3.5% and 19% for predicting no change", "least_change_taken_as_resolved": "7%"}, "dielectric constant κ": {"bar": "missed, with an error in a change of 37% (45% among films), against a bar of 15% and 90% for predicting no change", "least_change_taken_as_resolved": "57%"}, "Tauc gap": {"bar": "missed, with an error in a change of 23%, against a bar of 9% and 39% for predicting no change", "least_change_taken_as_resolved": "26%"}, "mean bond length": {"bar": "missed, with an error in a change of 2.7% among films, against a bar of 2% and 22% for predicting no change", "least_change_taken_as_resolved": "4%"}, "mean coordination number": {"bar": "missed, with an error in a change of 13% (15% among films), against a bar of 10% and 69% for predicting no change", "least_change_taken_as_resolved": "17%"}}}, "density_g_per_cm3": {"mean": 6.176, "standard_error": 0.063, "cells": 6}, "youngs_modulus_gpa": {"mean": 143.733, "standard_error": 4.49, "cells": 6}, "refractive_index": {"mean": 1.893, "standard_error": 0.012, "cells": 4}, "static_dielectric_constant": {"mean": 14.601, "standard_error": 0.68, "cells": 4}, "tauc_gap_ev": {"mean": 5.798, "standard_error": 0.042, "cells": 4}, "mean_coordination": {"mean": 5.462, "standard_error": 0.051, "cells": 6}, "mean_bond_length_angstrom": {"mean": 2.025, "standard_error": 0.008, "cells": 6}, "formation_energy_ev_per_atom": {"mean": -3.484, "standard_error": 0.007, "cells": 6}, "reuss_lower_bound_on_youngs_modulus_gpa": 131.874, "neighbours": {"Al": {"O": {"number": 4.545, "median_distance_angstrom": 1.804}}, "Hf": {"O": {"number": 6.272, "median_distance_angstrom": 2.101}}, "La": {"O": {"number": 7.435, "median_distance_angstrom": 2.509}}, "O": {"Al": {"number": 1.455, "median_distance_angstrom": 1.804}, "Hf": {"number": 1.344, "median_distance_angstrom": 2.101}, "La": {"number": 0.452, "median_distance_angstrom": 2.509}}}, "spectrum": {"note": "Near and below the gap it includes the defect states that so fast a quench leaves.", "photon_energy_ev": [4.8, 5.3, 5.8, 6.3, 6.8, 7.3, 7.8, 8.3, 8.8], "epsilon_2": [0.0, 0.005, 0.039, 0.248, 0.821, 1.827, 2.746, 3.389, 3.707]}, "notes_on_the_results": {"remarks": ["HSE06's highest filled and lowest empty levels at Γ, which may be a defect's, lie 5.64, 4.96, 5.35, 5.57 eV apart in the cells. It puts the six levels on each side of the gap 1.19 eV further apart, on average, than r²SCAN does.", "Tauc's line is fitted to the cells' mean r²SCAN spectrum of independent electrons, raised by that much, where α is 30,000 to 200,000 cm⁻¹. α first reaches 10,000 cm⁻¹ at 5.95 eV and 100,000 cm⁻¹ at 6.75 eV.", "The cells' own indices are 1.897, 1.909, 1.859, 1.907, and those cells' mean density is 6.225 g/cm³."]}, "run_times": ["melt and quench on the learned potential PET-MAD-S 1.6 (with VASP's single points, to correct its pressure), 6 runs (99 to 102 atoms): 3,880 to 7,991 s each on 4 vCPUs (AMD EPYC, Intel Xeon).", "r²SCAN+rVV10 relaxation in VASP, 6 runs (99 to 102 atoms): 195 to 885 s each on 16 vCPUs (AMD EPYC, Intel Xeon).", "r²SCAN response to a field in VASP, 4 runs (99 to 102 atoms): 1,608 to 2,166 s each on 16 vCPUs (AMD EPYC).", "r²SCAN+rVV10 force constants in VASP, 4 runs (99 to 102 atoms): 520 to 1,776 s each on 16 vCPUs (AMD EPYC, Intel Xeon).", "r²SCAN+rVV10 elastic constants in VASP, 6 runs (99 to 102 atoms): 818 to 2,693 s each on 16 vCPUs (AMD EPYC, Intel Xeon).", "HSE06 levels in VASP, 4 runs (99 to 102 atoms): 243 to 293 s each on 16 vCPUs (AMD EPYC).", "r²SCAN optical spectrum in VASP, 4 runs (99 to 102 atoms): 643 to 795 s each on 16 vCPUs (AMD EPYC)."]}